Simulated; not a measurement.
{"material": "amorphous Hf₇₃Al₂₇ oxynitride with 40% N", "nominal_atomic_percent": {"Al": 10.57, "Hf": 28.58, "N": 24.34, "O": 36.51}, "how_its_cells_were_made": "The learned potential PET-MAD-S 1.6 cooled 6 melts of about 101 atoms (starting temperature 4400 to 4500 K) at 96 to 290 K/ps, with its pressure corrected to DFT's, to 45% of their starting temperature, and then to 300 K in a few ps. VASP, in r²SCAN+rVV10 without spin, then relaxed each glass's atoms and volume at 0 K. Springs kept the hot anions from pairing. So fast a quench leaves more disorder than a real glass has, and the composition may really crystallise or unmix.", "cell": "Number 5 of 6. One cell's values scatter about the glass's.", "atoms_in_the_cell": {"Al": 11, "Hf": 29, "N": 25, "O": 37}, "structure": {"method": "A learned potential's quench, last relaxed in r²SCAN+rVV10 by our DFT code.", "cubic_cell_side_angstrom": 10.832, "positions_angstrom": {"Al": [[3.68, 9.12, 4.61], [6.67, 7.78, 0.73], [1.8, 0.68, 9.79], [9.36, 7.97, 9.79], [1.99, 3.74, 3.46], [1.03, 7.48, 10.65], [1.56, 4.64, 10.19], [7.99, 10.8, 8.63], [3.35, 1.44, 1.7], [0.62, 1.68, 1.31], [9.24, 7.62, 1.97]], "Hf": [[6.34, 7.67, 3.89], [9.01, 2.92, 5.99], [10.08, 4.54, 1.3], [8.85, 1.54, 3.2], [0.62, 8.11, 4.9], [3.2, 0.74, 7.2], [0.16, 6.23, 7.56], [7.22, 2.46, 0.25], [5.98, 3.5, 7.04], [6.22, 10.44, 2.25], [5.25, 10.35, 9.71], [0.93, 0.61, 4.26], [1.39, 3.39, 6.96], [9.74, 5.47, 4.23], [10.83, 0.28, 7.01], [6.63, 4.48, 3.64], [5.35, 8.4, 7.06], [4.18, 2.82, 9.48], [7.41, 5.52, 9.29], [2.41, 8.63, 8.06], [3.44, 5.71, 5.62], [9.35, 10.66, 0.48], [10.22, 2.8, 9.51], [4.66, 4.72, 1.2], [7.97, 6.8, 6.58], [4.34, 6.42, 9.28], [1.26, 9.62, 1.83], [1.55, 6.34, 2.44], [7.34, 10.62, 5.99]], "N": [[5.83, 9.38, 0.5], [8.92, 10.55, 7.13], [0.34, 4.48, 8.75], [1.68, 1.39, 6.02], [3.66, 9.69, 6.42], [10.57, 0.24, 2.36], [3.4, 4.77, 10.05], [10.67, 7.38, 3.16], [2.11, 0.4, 0.8], [4.21, 2.56, 7.37], [0.41, 4.6, 3.05], [8.43, 3.56, 4.1], [7.55, 8.33, 2.34], [6.31, 10.34, 7.92], [7.79, 0.8, 1.39], [6.33, 3.64, 1.76], [9.96, 1.44, 4.94], [9.94, 6.85, 5.83], [2.07, 9.61, 3.73], [0.64, 5.83, 0.51], [10.31, 8.65, 0.65], [5.96, 3.99, 9.17], [7.03, 8.52, 5.77], [6.36, 6.82, 8.08], [1.47, 10.42, 8.3]], "O": [[8.45, 1.42, 9.6], [2.49, 7.27, 9.61], [0.19, 7.79, 9.07], [2.14, 7.91, 1.24], [10.32, 2.23, 7.57], [10.83, 0.93, 10.37], [0.1, 9.93, 5.42], [10.55, 4.3, 5.94], [4.54, 7.48, 5.08], [5.33, 4.54, 5.35], [3.81, 2.83, 0.77], [7.4, 0.3, 4.0], [8.57, 9.57, 9.73], [3.88, 6.81, 7.33], [5.73, 1.49, 10.26], [3.08, 4.84, 2.51], [9.77, 2.54, 1.58], [2.52, 3.9, 5.09], [0.83, 3.22, 0.26], [4.75, 0.85, 2.45], [5.61, 6.37, 0.1], [1.91, 2.08, 2.8], [1.89, 2.29, 8.82], [5.58, 6.04, 2.81], [2.16, 6.72, 4.39], [2.03, 5.29, 7.04], [3.59, 0.62, 9.33], [8.1, 7.04, 10.71], [7.61, 6.09, 4.63], [8.84, 5.79, 2.24], [8.72, 4.0, 10.39], [5.16, 9.33, 3.63], [4.35, 8.68, 8.94], [7.16, 2.0, 6.44], [9.03, 6.67, 8.4], [7.88, 4.62, 7.17], [1.38, 7.7, 6.73]]}}, "density": {"method": "The volume that VASP's r²SCAN+rVV10 gave after the learned potential's quench.", "known_error": "It was 4% from the measured density (root mean square) in 45 oxide glasses and dense films.", "g_per_cm3": 8.38}, "thermal_conductivity": {"method": "Calculated by the harmonic theory of Allen and Feldman, in r²SCAN+rVV10 without spin, by our plane-wave PAW DFT code. That relaxed the cell's atoms again at its volume, to 0.003 eV/Å, and found its force constants by perturbation theory, at 500 eV and Γ. They were interpolated to 4×4×4 wavevectors, with the long-ranged forces of the Born charges. A mode's diffusivity sums its couplings to the others by the heat flux, and we gave that sum's delta function a Gaussian's standard deviation of 1.2 meV, which is four spacings of the lower half of the modes. The modes have Bose–Einstein statistics, and the structure is frozen at every temperature. Anharmonicity, the long free paths of sound waves, any electrons' heat and a film's interfaces are left out.", "known_error": "It usually reads low, and it failed its check on films. For about 55 bulk oxide glasses at room temperature, it gave a median 0.8 of the measured value, and 0.65 to 1.1 for eight in ten. About a quarter of those were measured as diffusivities, which we multiplied by our own heat capacities. For 19 oxide and nitride films the median was 0.8 too, but that range was 0.5 to 1.6, and it predicted the changes between one laboratory's films no better than assuming none. In–Zn and In–Ga–Zn oxides read 0.45 to 0.75, and no oxide of Hf or Zr could be checked. Other temperatures are nearly unchecked, and the cold values can be much lower still, as Si₃N₄'s was at 100 K.", "cautions": ["Some of these results are doubtful; see the notes after them."], "at_300_k_w_per_m_k": 0.775, "along_x_y_and_z_at_300_k_w_per_m_k": [0.736, 0.771, 0.818], "by_temperature_w_per_m_k": {"100 K": 0.369, "150 K": 0.509, "200 K": 0.623, "250 K": 0.71, "300 K": 0.775, "400 K": 0.859, "500 K": 0.907, "600 K": 0.937}, "notes_on_the_results": {"cautions": ["In this cell, some interpolated modes away from Γ are imaginary, and are left out."]}}, "dielectric_response": {"method": "Perturbation theory in r²SCAN+rVV10 by our DFT code, on a shifted 2×2×2 mesh, with the ions' part from the harmonic modes at Γ. One soft mode can dominate that part in a cell.", "known_error": "These weren't themselves checked against measurements. In 356 oxide cells both constants were a median 2% above those of a method in VASP, whose static constant erred by about 25% against measured oxides. That one was 1.6 to 1.8 times too high for five of nine films with much La or Zr, and only 0.4 to 0.6 of the four highest measured constants, those of Nb₂O₅, SrTa₂O₆, LaLuO₃ and a bismuth borate.", "electronic_dielectric_constant": 5.09, "static_dielectric_constant": 29.7, "mean_born_charges_e": {"Al": 2.96, "Hf": 4.76, "N": -3.08, "O": -2.53}}, "notes_on_the_results": {"remarks": ["1 of the 6 melts showed Bragg peaks at first, and ended amorphous only when cooled again, faster."]}, "run_times": ["r²SCAN+rVV10 relaxation, perturbation theory with a field and Allen–Feldman sums in our DFT code (102 atoms): 894 s on 16 vCPUs (AMD EPYC)."]}